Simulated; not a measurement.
{"formula": "Fe2CoNiN", "space_group": "P4/mmm", "property": "magnetocrystalline anisotropy and orbital moments", "method": {"name": "r²SCAN with spin–orbit coupling, in the projected form, by second variation, summed by tetrahedra, without the spins' canting", "program": "dft", "known_error": "On 20 ferromagnetic metals in our tests, given their measured structures and orders, it had the measured easy direction for 16 and the anisotropy constant within a factor of two for 10, but another order can reverse its sign. r²SCAN has no unique form for spins that can tilt. On 60 random magnets with small cells, in the DFT code but with smearing, older PAW data and coarser k-meshes, the spin–orbit part in its multicollinear form, which we trust less, differed from the projected form's by a median of 21%, and had the other sign for 6."}, "notes": ["The anisotropy is for 0 K, and includes the dipolar energy. We haven't tested the orbital moments against measurements.", "The remaining notes are on the crystal's structure and ground state.", "r²SCAN can give a metal moments that are too large, or that the real one lacks, and can choose the wrong order."], "caution": "Some of these results are doubtful; see the notes after them.", "values": {"anisotropy_constant_MJ_per_m3": -0.098, "anisotropy_energy_meV_per_magnetic_atom": -0.011, "easy_plane_at_right_angles_to": "c", "direction_is_clear_of_the_k_point_error": false, "spin_magnetisation_T": 1.71, "orbital_moments_μB": {"spins along c": {"Fe": 0.044, "Co": 0.095, "Ni": 0.013, "N": 0.003}, "spins along a": {"Fe": 0.048, "Co": 0.09, "Ni": 0.011, "N": 0.002}}}, "structure": {"cell": {"a": 3.804, "c": 3.652}, "sites": [["Fe", "2e", 0, 0.5, 0.5], ["Co", "1a", 0, 0, 0], ["Ni", "1c", 0.5, 0.5, 0], ["N", "1d", 0.5, 0.5, 0.5]], "relaxed_in": "r²SCAN", "starting_structure": "a calculated one from the Alexandria database"}, "ground_state": {"method": "r²SCAN", "program": "dft", "energy_above_hull_meV_per_atom": 103, "magnetic_order": "ferromagnetic"}, "notes_on_the_results": {"notes": ["Spin–orbit coupling is added to the collinear state by second variation. In r²SCAN the spin moments within atomic spheres are Fe 2.59, Co 2.08, Ni 0.36, N 0.06 μB. The magnetic atoms are taken to be those of Fe and Co.", "The spins come out lying in the plane at right angles to c. Along c they cost 0.0107 meV per magnetic atom more, so K = −0.098 MJ/m³, to within about 0.067 from the k-points and how they are summed. K is too near its error, so which direction is easier isn't settled.", "In meV per magnetic atom, the energy along a less that along c is made of +0.0158 from spin–orbit coupling in second variation with smearing, −0.0148 from removing the smearing and −0.0117 from the dipolar fields between the atoms (without a sample's shape). Half the change in each element's spin–orbit energy is Fe +0.0804, Co +0.0227, Ni −0.0896, N +0.0018. That splits what two elements cause together equally between them, and would add up to the first part if second order were exact. The shares leave out what removing the smearing adds, so they are at best a rough guide to which element causes the anisotropy.", "Orbital moments are means over a site's atoms, projected on orthogonalised (Löwdin) atomic orbitals, in second variation, and positive where parallel to the atom's spin.", "The anisotropy field 2|K|/M would be 0.144 T, but no field, magnetic hardness or energy product is given as a value, since K's sign isn't settled.", "The elements' parts nearly cancel, so second variation may be far off a self-consistent result.", "The dipolar part is summed over the spin density of the run without spin–orbit coupling. It leaves out each atom's field on itself, taking an atom to be all the points that lie nearest to it. With touching spheres as the atoms, it would be −0.0075 meV per magnetic atom, in place of −0.0117.", "In its projected form, r²SCAN sees the spin density only along the direction that is being tested, so a tilt of the spins away from that direction has no exchange field. Symmetry lets the spins cant when they lie along some of these directions. The projected form leaves out the energy of that canting, which can exceed the whole anisotropy, and reverse its sign.", "The finest k-mesh has 18,522 points. The directions' energies are summed on it by tetrahedra, which have no smearing but converge more slowly with the k-mesh. The density, the spin and orbital moments and the elements' shares have a Gaussian smearing of 0.1 eV. The PAW data and the cutoff, of 561 eV, are the defaults of the DFT code."]}, "run_times": {"this_property": ["r²SCAN single point (5 atoms, 686 k-points, spin-polarised): 24 s on 4 vCPUs (Intel Xeon).", "NumPy and SciPy, dipolar sum over the spin density: 4 s on 4 vCPUs (Intel Xeon).", "r²SCAN single point with force-theorem magnetic anisotropy, continued from the converged state, 2 runs (5 atoms, 686 k-points, spin-polarised): 3.8 min (5,488-point k-mesh for the non-self-consistent bands) and 5.5 min (18,522-point k-mesh for the non-self-consistent bands) on 4 vCPUs (Intel Xeon).", "Together these used 39 vCPU-minutes."]}}